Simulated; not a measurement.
{"formula": "LaZnFe2O6", "space_group": "Pm", "property": "orbital make-up of the electronic states", "method": {"name": "r²SCAN+U (U = 2.5 eV on Fe), with Löwdin's projections of the states", "program": "our DFT code", "known_error": "In our tests on eleven compounds of Cr to Ni, VASP's U, which acts on other orbitals than our DFT code's, gave the d states 1 to 9 points more of the valence edge, in one made the lowest empty state another band's, and moved the d states' centre up by up to 0.4 eV and the anion's p down by up to 0.6 in the five where those were compared, while another choice of orbitals often changes a share by 10 to 60% of itself."}, "notes": ["Our DFT code projects the states on free atoms' orbitals, made orthogonal by Löwdin's method, and our own script averages over energy, so counts and shares are approximate.", "A shell's centre is the mean energy of the middle 80% of its filled states, over all its element's atoms, and its marks are the means around their 10% and 90% points. Its count includes its share of the bonds, so a formally empty shell has one too.", "What a shell has below the lowest energy that is counted, as in the 2s bands of N, O and F, is left out, so its count can be short.", "In our tests against measurement (in arXiv:1505.05245 and arXiv:2007.11150), r²SCAN put the d states of Zn and Cd 1.6 to 3.2 eV too high.", "Energies are from the valence-band top, and states are counted down to −12 eV, or −17 for Zn 3d. A shell may have gaps between its marks, so its centre is a mean and needn't be a level. Weight in a distant band can pull a mark far out, and the centre too.", "The U lowers the filled states of the shell that it acts on and raises the empty ones, so these figures depend on its size.", "The shares of the highest filled and the lowest empty state are means over any states that are degenerate with them. Those within 0.3 eV can differ, since a flatter band nearby can outweigh that state.", "The rest of the states lies in shells that aren't named, such as most elements' outer s, or in no orbital, as between the atoms. Most metals' empty p shells aren't projected on, so their neighbours' counts and shares take in part of that weight.", "The d shell of La is wide enough to take in part of the neighbours' states, so its weight in the filled states can be too high.", "The f shell of La is empty in the free atom, so its count is mixed in from other states, and its weight in the filled states depends much on the projection.", "The remaining notes are on the crystal's structure and ground state.", "In our tests on oxides, the gap in r²SCAN with a U missed measured ones by 0.5 eV on average, and was about as often too wide as too narrow.", "r²SCAN+U can choose the wrong magnetic order, or give one to a crystal that really has none."], "caution": "The crystal's structure or ground state is in some doubt; see the notes after the results.", "values": {"filled_shells": {"La 5d": {"electrons_per_atom": 1.2, "centre_eV": -3.25, "lower_mark_eV": -5.9, "upper_mark_eV": -1.4}, "La 4f": {"electrons_per_atom": 0.2, "centre_eV": -2.22, "lower_mark_eV": -4.9, "upper_mark_eV": -0.9}, "Zn 3d": {"electrons_per_atom": 9.9, "centre_eV": -5.03, "lower_mark_eV": -5.6, "upper_mark_eV": -3.1}, "Fe 3d": {"electrons_per_atom": 5.6, "centre_eV": -5.69, "lower_mark_eV": -7.1, "upper_mark_eV": -1.8}, "O 2p": {"electrons_per_atom": 5.0, "centre_eV": -2.73, "lower_mark_eV": -5.8, "upper_mark_eV": -0.8}}, "shares_within_0.3_eV_of_the_valence_band_top_percent": {"O 2p": 77, "Fe 3d": 17, "Zn 3d": 1, "La 5d": 1, "the rest": 3}, "shares_within_0.3_eV_of_the_conduction_band_bottom_percent": {"O 2p": 61, "Fe 3d": 32, "La 5d": 1, "the rest": 6}, "shares_of_the_highest_filled_state_percent": {"O 2p": 76, "Fe 3d": 19, "Zn 3d": 1, "La 4f": 1, "the rest": 3}, "shares_of_the_lowest_empty_state_percent": {"O 2p": 57, "Fe 3d": 34, "La 5d": 1, "the rest": 8}}, "structure": {"cell": {"a": 5.275, "b": 7.667, "c": 5.566, "beta": 93.4}, "sites": [["La", "1a", 0, 0, 0], ["La", "1b", 0.4925, 0.5, 0.4787], ["Zn", "1a", 0.4994, 0, 0.406], ["Zn", "1b", 0.9833, 0.5, 0.9103], ["Fe", "2c", 0.4912, 0.2558, 0.9989], ["Fe", "2c", 0.9888, 0.2455, 0.5013], ["O", "1a", 0.561, 0, 0.03], ["O", "1a", 0.8569, 0, 0.518], ["O", "1b", 0.0531, 0.5, 0.5311], ["O", "1b", 0.3457, 0.5, 0.0271], ["O", "2c", 0.24, 0.207, 0.7706], ["O", "2c", 0.2679, 0.1949, 0.2913], ["O", "2c", 0.7433, 0.3077, 0.7717], ["O", "2c", 0.7512, 0.2998, 0.2339]], "relaxed_in": "r²SCAN+U (U = 2.5 eV on Fe)", "starting_structure": "a calculated one from the Alexandria database"}, "ground_state": {"method": "r²SCAN+U", "program": "our DFT code", "energy_above_hull_meV_per_atom": 122, "magnetic_order": "antiferromagnetic"}, "notes_on_the_results": {"notes": ["The remaining notes are on the crystal's structure and ground state.", "The crystal's relaxation began in space group Pmn2_1 with 20 atoms in the primitive cell, and didn't keep that symmetry.", "Against the structure on which the magnetic orders were first compared, the lowest one's relaxation strains the crystal by up to 3.1% and shifts atoms by up to 0.52 Å.", "The electrons with a U may settle in several states, and this is the lowest that a search found in this cell."]}, "run_times": {"this_property": ["Our DFT code, r²SCAN+U single point with density of states (40 atoms, 4×4×4 k-mesh, 448-point k-mesh for the density of states, spin-polarised): 10 min on 16 vCPUs (Intel Xeon)."]}}